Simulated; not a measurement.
{"formula": "Sr2PrSbO6", "space_group": "P2_1/c", "property": "refractive index and optical absorption", "method": {"name": "r²SCAN by independent particles, moved to HSE06's gap, without excitons, local fields, phonons or spin–orbit coupling", "program": "our DFT code"}, "notes": ["If p, d or f levels of Sb form a band edge, spin–orbit coupling mixes them, which can brighten a weak or forbidden transition, though not one that parity forbids. The 4f electrons of Pr are held in the core, so every transition from or to them is missing, and the real crystal can absorb light below these onsets.", "The remaining notes are on the crystal's structure and ground state.", "Pr is calculated as trivalent, with its 4f electrons held in the core, so their moment and levels are left out. Its PAW file is pslibrary's, regenerated with an added f projector that was set by agreement with VASP.", "Pr's filled 4f level can really lie above the anions' bands, and narrow the gap greatly.", "The gap in r²SCAN is usually too narrow, unless a real 4f level lies inside it.", "The ground state's values with spin–orbit coupling are our DFT code's without it, plus the changes that VASP finds in r²SCAN, since our DFT code can't add it with our PAW files that hold 4f electrons in the core."], "caution": "The crystal's structure or ground state is in some doubt; see the notes after the results.", "values": {"refractive_index_at_long_wavelengths": 1.88, "electronic_permittivity": 3.55, "refractive_index_at_589_nm": 1.91, "refractive_index_at_589_nm_by_polarisation": {"nearly perpendicular to the ab plane": 1.9, "along b": 1.91, "at 10° from a": 1.92}, "birefringence_at_long_wavelengths": 0.014, "birefringence_at_589_nm": 0.015, "abbe_number": 44, "onset_of_direct_absorption_at_1_per_μm_eV": 5.99, "onset_above_band_gap_eV": 0.51, "onset_of_direct_absorption_at_10_per_μm_eV": 6.31, "direct_absorption_at_589_nm_per_μm": 0, "efficiency_of_an_ideal_solar_cell_0.5_μm_thick_by_direct_absorption_percent": 0.0}, "structure": {"cell": {"a": 5.898, "b": 6.03, "c": 10.241, "beta": 124.74}, "sites": [["Sr", "4e", 0.2617, 0.0432, 0.7498], ["Pr", "2a", 0, 0, 0], ["Sb", "2d", 0.5, 0, 0.5], ["O", "4e", 0.1801, 0.0342, 0.2731], ["O", "4e", 0.2746, 0.6869, 0.0462], ["O", "4e", 0.3721, 0.2283, 0.0536]], "relaxed_in": "r²SCAN", "starting_structure": "a calculated one from the Open Quantum Materials Database"}, "ground_state": {"method": "r²SCAN", "program": "our DFT code", "energy_above_hull_meV_per_atom": 0, "magnetic_order_without_4f_moments": "none"}, "notes_on_the_results": {"notes": ["Every transition is moved up by 1.09 eV, which makes the least direct gap 5.66 eV, as in HSE06. The band gap in HSE06 is 5.48 eV, and without phonons nothing is absorbed between the two.", "The transition across r²SCAN's least direct gap, at Γ, is forbidden or nearly so: its Kane energy 2|p|²/m is under 0.01 eV. The first transition at that point whose mean Kane energy is 1 eV or more lies 0.41 eV higher.", "Direct absorption that is under 1 per μm, but can still matter in a thick piece, begins at the least direct gap of 5.66 eV.", "The polarisations' onsets lie close together: their spread, from where one reaches 1 per μm to where all do, is 0.04 eV.", "Up to 13 eV, the mean ε₂, smoothed, has peaks of 4.3 at 7.9 eV and 5.5 at 9.6 eV.", "The onsets share the error of HSE06's gap. In our tests on crystals other than halides to which it gave 4 to 6 eV, HSE06 missed 14 measured band gaps by 0.4 eV on average, nearly always too narrow, and 28 edges of absorption by as much, either way.", "The remaining notes are on the crystal's structure and ground state.", "Learned potentials relaxed some other structures of this formula and put them higher, and DFT didn't calculate them, so one may still be lower."], "on_the_method": {"known_error": "We have no test with 4f electrons held in the core, and in our tests on 54 other crystals with direct gaps over 1.2 eV, it missed the refractive index measured below the gap by 3% on average."}}, "run_times": {"this_property": ["Our DFT code, HSE06 single point with band energies (20 atoms, 24 k-points, bands at 6 k-points): 2.3 min on 16 vCPUs (AMD EPYC).", "Our DFT code, r²SCAN single point with independent-particle optics, 2 runs (20 atoms, 60 k-points): 47 s (1 k-point for the optics, 70 empty bands) and 6.0 min (93 empty bands) on 4 vCPUs (AMD EPYC).", "Together these used 64 vCPU-minutes."]}}